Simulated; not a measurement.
{"formula": "Mn3Sn", "space_group": "P6_3/mmc", "property": "dilute substitutional solute", "of": {"solute": "P"}, "method": {"name": "r²SCAN supercell, relaxed in a fixed cell and corrected for its strain", "program": "dft", "known_error": "In pure non-magnetic metals, plain r²SCAN missed 22 measured heats of solution by 0.13 eV on average and up to 0.5, 32 changes of volume by 0.6 Å³ and up to 3.8, with transition metals' the worst, and 18 bindings with a vacancy by 0.07 eV and up to 0.2, and all three heats at saturation were 0.3 to 0.7 eV too high; no compound was checked; no magnet was checked in this functional."}, "notes": ["One atom of P took the place of one of Mn or Sn in an antiferromagnetic supercell of 64 atoms that repeats every 10.9 Å, and the atoms were relaxed in the fixed cell. Each of six unlike sites was calculated.", "No site between the atoms was calculated. Each relaxation kept its starting symmetry, so a lower form with less would have been missed. Zero-point motion and the entropy of vibrations are left out.", "The values leave out spin–orbit coupling.", "The remaining notes are on the crystal's structure and ground state.", "A real form can lie above another if it is made at high pressure or temperature. DFT can also misrank two forms, as r²SCAN puts rutile above anatase, and hcp Co above bcc.", "r²SCAN can give a metal moments that are too large, or that the real one lacks, and can choose the wrong order.", "r²SCAN's large moments on Mn made several metals' volumes over 5% too large in our tests."], "caution": "The crystal's structure or ground state is in some doubt; see the notes after the results.", "structure": {"cell": {"a": 5.744, "c": 4.621}, "sites": [["Mn", "6h", 0.8381, 0.6762, 0.25], ["Sn", "2c", "1/3", "2/3", 0.25]], "relaxed_in": "r²SCAN", "starting_structure": "a measured one from the Crystallography Open Database"}, "values": {"replaces": "Mn", "heat_of_solution_from_its_element_eV": -0.19, "chemical_potential_of_the_replaced_atom_for_that_heat_from_its_element_eV": 0.0, "heat_of_solution_at_saturation_eV": 1.47, "change_of_volume_Å3_per_solute_atom": 2.2}, "ground_state": {"method": "r²SCAN", "program": "dft", "energy_above_hull_meV_per_atom": 17, "magnetic_order": "antiferromagnetic"}, "notes_on_the_results": {"notes": ["Its heat of solution on Mn is −0.19 eV, counted from black P (space group Cmce; measured enthalpies start from red P or else from white P, which lies higher), so dissolving it gives off heat. That is for the growth of the host that favours the solute most, with a chemical potential, counted from the element at 0 K, of 0.00 eV for Mn, in equilibrium with solid Mn₃Sn₂ from the Materials Project. It would be −0.18 eV on Mn, −0.14 eV on Sn, −0.12 eV on Sn, −0.03 eV on Mn and 0.41 eV on Mn, in the growth that favours each. At saturation the heat on Mn is 1.47 eV, with chemical potentials, counted from the elements at 0 K, of −1.66 eV for P and 0.00 eV for Mn, in equilibrium with solid Mn₃Sn₂ from the Materials Project and solid Mn₂P (structure by analogy). The higher that is, the less dissolves.", "Relaxing moves the nearest atoms: 8 Mn by between 0.15 Å inwards and 0.25 Å outwards; 4 Sn by up to 0.11 Å outwards. By the cell's stress and the host's bulk modulus, each atom of P would swell the crystal by 2.2 Å³, or 13% of a mean atom's volume. The P has next to no moment.", "The remaining notes are on the crystal's structure and ground state.", "The crystal lies 17 meV per atom above another structure of this formula, one built by analogy with a form of Ni₃Sn, in space group Pm-3m.", "A non-collinear magnetic order, of which none was calculated, is likely to be lower.", "In its magnetic order, a distortion strains the crystal by up to 0.4% and shifts atoms by up to 0.04 Å, which is averaged out in the structure that is given."]}, "run_times": {"this_property": ["Choice of a supercell: 2 s on 16 vCPUs (Intel Xeon).", "r²SCAN single point, 8 runs (spin-polarised): from 65 s (16 atoms, 756 k-points) to 8.8 min (64 atoms, 189 k-points) on 16 vCPUs (AMD EPYC), summing to 40 min.", "r²SCAN single point (64 atoms, 189 k-points, spin-polarised): 6.8 min on 32 vCPUs (AMD EPYC).", "r²SCAN relaxation in a fixed cell, 12 runs (64 atoms, 16 k-points, spin-polarised): from 94 s (4 steps) to 8.8 min (8 steps) on 16 vCPUs, summing to 42 min.", "Together these used 25 vCPU-hours.", "Its runs, timed or not, include those on the perfect crystal, but not any shared ones behind its elements' energies and its competing phases."]}}